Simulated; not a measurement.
{"formula": "BaSn5", "space_group": "P6/mmm", "property": "relaxed structure and ground state", "method": {"name": "vdW-DF2", "program": "VASP 6.6.1", "in_general": "The crystal is relaxed with density functional theory in VASP, a plane-wave PAW code, using vdW-DF2, a nonlocal van der Waals functional, with spin. DFT starts from a learned potential's guess (PET-MAD or PET-OMat) where that lies near the starting structure, and from the starting structure too where the guess goes far. A few collinear magnetic orders are tried wherever a moment survives, and the relaxation keeps the starting symmetry unless such an order lowers it. All this is at 0 K, for perfectly ordered crystals, without zero-point energy, spin–orbit coupling or a Hubbard U. VASP gives the energies, forces and stresses, and our own optimiser moves the atoms and the cell, with the stress corrected for the finite cutoff."}, "values": {"volume_Å3_per_atom": 34.85, "density_g_per_cm3": 5.8, "formation_energy_eV_per_atom": -0.202, "band_gap_eV": 0.0, "magnetic_order": "none"}, "structure": {"cell": {"a": 5.691, "c": 7.454}, "sites": [["Ba", "1a", 0, 0, 0], ["Sn", "1b", 0, 0, 0.5], ["Sn", "4h", "1/3", "2/3", 0.2888]], "relaxed_in": "vdW-DF2", "starting_structure": "a calculated one from the Materials Project", "before_relaxation": {"space_group": "P6/mmm", "cell": {"a": 5.387, "c": 7.313}, "sites": [["Ba", "1a", 0, 0, 0], ["Sn", "1b", 0, 0, 0.5], ["Sn", "4h", "1/3", "2/3", 0.296]]}}, "notes_on_the_results": {"notes": ["Relaxed BaSn₅: space group P6/mmm, 6 atoms in the primitive cell, 34.85 Å³ per atom, 5.80 g/cm³", "Neighbours: Ba has 14 Sn (2 at 3.73 and 12 at 3.93 Å). Sn1 has 12 Sn at 3.64 Å and 2 Ba at 3.73 Å. Sn2 has 7 Sn (1 at 3.15, 3 at 3.29 and 3 at 3.64 Å) and 3 Ba at 3.93 Å.", "Formation energy: −0.202 eV per atom, from bcc Ba (space group Im-3m) and grey Sn (space group Fd-3m).", "Magnetism: no moments survive from a start with parallel spins.", "Band gap (vdW-DF2): none, so it is a metal. The density of states at the Fermi level, averaged over about 0.1 eV, is 0.53 per eV per atom."]}, "run_times": {"this_calculation": ["VASP, vdW-DF2 single point (6 atoms, 48 k-points, spin-polarised, light settings): 55 s on 16 vCPUs (Intel Xeon).", "The learned potential PET-OMat, finite-difference Hessian to precondition DFT's relaxation, 3 runs (6 atoms): 10 to 14 s each on 4 vCPUs (AMD EPYC), summing to 37 s.", "VASP, vdW-DF2 relaxation, 3 runs (6 atoms): from 2.4 min (108 k-points, 4 steps) to 5.2 min (294 k-points, 6 steps) on 16 vCPUs, summing to 11 min.", "VASP, vdW-DF2 single point with band energies (6 atoms, 294 k-points, bands at 68 k-points): 2.2 min on 16 vCPUs (AMD EPYC).", "Together these used 3.7 vCPU-hours."]}}